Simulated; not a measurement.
{"material": "P4₂/n Ag₄SiO₄(101) on Pnma GeS(100)", "family": "junctions of semiconductors and insulators", "design": {"substrate": "GeS", "film": "Ag4SiO4", "fit": 1}, "method": "One abrupt interface between two stoichiometric slabs in vacuum, at 0 K, with the film strained to the substrate. Indices are on the axes of each space group's standard setting. Each crystal was relaxed beforehand in r²SCAN+rVV10 in VASP. The learned potential PET-MAD ranked its faces and endings, and with D3 chose the arrangement, and but for magnetic metals and some other magnets set the film's thinning and inner displacements and each slab's far face, which DFT holds as they are. r²SCAN+rVV10 in our DFT code (PAW, 480 eV, dipole correction) relaxed up to 6 Å on each side of the interface, and the same atoms of each slab alone, for up to three pairs of endings. The values are those of the pair with the highest work of separation less the cost of its two cuts, which is the potential's less what the bare slabs gain in DFT. Band edges are those of the unstrained bulk crystals in HSE06, plus any spin–orbit shift from r²SCAN in VASP, lined up by the atoms' potentials in each slab's middle, and followed to the interface along any field there.", "check_against_measurements": {"summary": "The valence offsets were compared with published measurements on 103 pairs, whatever face was measured, and the conduction offsets on 40, many of them derived from measured gaps. They were 0.91 and 0.93 eV off (root mean square). Half of the valence offsets were within 0.38 eV, but 19 missed by over 1 eV, and the worst by 3.9 eV. Sorted afterwards, those with a face that is said to be made neutral by a partly filled plane, or with a warning of a field, did no better than predicting no change, and those with a gap of over 6 eV were about 1.2 eV off. The work and the dipole are unchecked. About a fifth of the library was added after this comparison: most of its magnets, ordered alloys and semimetals, every crystal of over 24 atoms, and those with Pr, Nd or a noble gas.", "properties": {"valence offset": {"bar": "missed, with a mean error in a change of 0.92 eV, against a bar of 0.35 and 1.76 for predicting no change", "least_change_taken_as_resolved": "0.95 eV"}, "conduction offset": {"bar": "missed, with a mean error in a change of 0.70 eV, against a bar of 0.35 and 1.42 for predicting no change", "least_change_taken_as_resolved": "0.95 eV"}}}, "warnings": ["Nothing tests how far the two crystals would react in time, or whether this interface could be grown. Other faces, endings or oxygen contents can give very different values."], "caution": "Some of these results are doubtful; see the notes after them.", "substrate": {"formula": "GeS", "space_group": "Pnma", "lattice_lengths_A": [10.519, 3.602, 4.409], "face": "(100)", "cells_in_the_ending": 1, "outer_planes_before_relaxing": "GeS, GeS at 2.5 Å", "on_the_relaxed_bare_face": "each element's outermost atom lies at a depth of 0.0 Å for Ge and 0.3 Å for S", "hse06_gap_eV": 1.69, "r2scan_rvv10_gap_without_spin_orbit_coupling_eV": 1.3, "spin_orbit_coupling_included": true, "bare_ionisation_energy_eV": 5.16, "bare_electron_affinity_eV": 3.47}, "film": {"formula": "Ag4SiO4", "space_group": "P4_2/n", "lattice_lengths_A": [7.396, 7.396, 4.676], "face": "(101)", "cells_in_the_ending": 1, "outer_planes_before_relaxing": "AgO, Ag at 0.3 Å, AgO at 0.8 Å, AgO at 1.2 Å", "on_the_relaxed_bare_face": "each element's outermost atom lies at a depth of 0.0 Å for O, 0.2 Å for Ag and 1.4 Å for Si", "note": "The lattice lengths are the unstrained crystal's, and the bare levels the strained film's.", "hse06_gap_eV": 1.8, "r2scan_rvv10_gap_without_spin_orbit_coupling_eV": 0.93, "spin_orbit_coupling_included": true, "bare_ionisation_energy_eV": 5.99, "bare_electron_affinity_eV": 4.2}, "fit": "1 cell of Ag₄SiO₄(101) on 4 of GeS(100), with [010] along [010], in 63.5 Å² and 188 atoms; the film is strained by +0.8% and −2.6% in the plane and +1.7% along its normal", "values": {"valence_offset_eV": -0.72, "conduction_offset_eV": -0.61, "work_of_separation_J_per_m2": 0.99, "shortest_distance_across_A": 1.92, "interface_dipole_eV": 0.12, "alignment": "staggered (type II), with the lower conduction edge in Ag₄SiO₄ and the higher valence edge in GeS"}, "standard_errors": {}, "definitions": {"valence_offset_eV": "The film's valence edge less the substrate's.", "conduction_offset_eV": "The film's conduction edge less the substrate's.", "work_of_separation_J_per_m2": "The energy to part the interface into two relaxed slabs, with the film still strained.", "shortest_distance_across_A": "The shortest distance between an atom of the substrate and one of the film.", "interface_dipole_eV": "How far joining raises the film's levels against the substrate's, from where a common vacuum level puts them."}, "search": ["the learned potential PET-MAD, with D3's dispersion, relaxed 32 placings of 2 pairs of endings, and has a work of separation of 0.97 J/m² for this one", "GeS ends, before relaxing and in one cell of its face, in GeS, GeS at 2.5 Å", "Ag₄SiO₄ ends, before relaxing and in one cell of its face, in AgO, Ag at 0.3 Å, AgO at 0.8 Å, AgO at 1.2 Å"], "other_endings": ["in the same DFT with Ag₄SiO₄ ending in Ag, AgO at 0.8 Å, AgO at 1.3 Å, AgO at 1.7 Å, which ranks 0.09 J/m² behind: valence offset −0.70 eV, conduction offset −0.59 eV, dipole +0.02 eV and work of separation 0.95 J/m², with a bare ionisation energy of 5.88 eV for Ag₄SiO₄ and O–Ge nearest across (its joined cell's furthest atom, of Ag, moved 2.41 Å; less sure, for a rearranged joined cell and a rearranged bare slab)"], "bonding": "shortest distance across 1.92 Å (O–Ge, the film's atom first); contacts within 1.17 times their covalent radii and 0.7 Å of both atoms' shortest: O–Ge 1.6 per nm² at 1.92 Å, Ag–Ge 4.7 per nm² at 2.49–2.91 Å, Ag–S 3.1 per nm² at 2.72–2.89 Å", "structure": {"cell_A": [[7.204, 0.0, 0.0], [0.0, 8.819, 0.0], [0.0, 0.0, 64.0]], "symbols": "Ge S S Ge Ge S S Ge Ge S S Ge Ge S S Ge Ge S S Ge Ge S S Ge Ge S S Ge Ge S S Ge Ge S S Ge Ge S S Ge Ge S S Ge Ge S S Ge Ge S S Ge Ge S S Ge Ge S S Ge Ge S S Ge Ge S S Ge Ge S S Ge Ge S S Ge Ge S S Ge Ag O Ag O Ag Ag O O Si Si O O Ag Ag O Ag O Ag Ag O Ag O Ag Ag O O Si Si O O Ag Ag O Ag O Ag Ag O Ag O Ag Ag O O Si Si O O Ag Ag O Ag O Ag Ag O Ag O Ag Ag O O Si Si O O Ag Ag O Ag O Ag Ag O Ag O Ag Ag O O Si Si O O Ag Ag O Ag O Ag Ag O Ag O Ag Ag O O Si Si O O Ag Ag O Ag O Ag", "substrate_atoms": 80, "positions_from_the_learned_potential_A": [[2.7, 2.65, 7.56], [0.9, 4.25, 7.87], [2.7, 2.06, 9.9], [0.9, 0.46, 10.2], [2.7, 3.83, 12.92], [0.9, 2.24, 13.22], [2.7, 0.03, 15.29], [0.9, 1.63, 15.59], [2.7, 2.78, 18.18], [0.9, 4.38, 18.48], [2.7, 2.17, 20.55], [0.9, 0.58, 20.84], [2.7, 3.83, 23.44], [0.9, 2.24, 23.74], [2.7, 0.03, 25.81], [0.9, 1.63, 26.1], [2.68, 2.76, 28.76], [0.89, 4.33, 29.03], [2.67, 2.12, 31.15], [0.81, 0.77, 31.43], [2.7, 7.06, 7.56], [0.9, 8.66, 7.87], [2.7, 6.47, 9.9], [0.9, 4.87, 10.2], [2.7, 8.24, 12.92], [0.9, 6.64, 13.22], [2.7, 4.44, 15.29], [0.9, 6.03, 15.59], [2.7, 7.19, 18.18], [0.9, 8.79, 18.48], [2.7, 6.58, 20.55], [0.9, 4.99, 20.84], [2.7, 8.24, 23.44], [0.9, 6.64, 23.74], [2.7, 4.44, 25.81], [0.9, 6.03, 26.1], [2.72, 7.18, 28.85], [0.85, 8.8, 29.22], [2.71, 6.6, 31.19], [0.95, 4.87, 31.48], [6.3, 2.65, 7.56], [4.5, 4.25, 7.87], [6.31, 2.06, 9.9], [4.51, 0.46, 10.2], [6.3, 3.83, 12.92], [4.5, 2.24, 13.22], [6.3, 0.03, 15.29], [4.5, 1.63, 15.59], [6.3, 2.78, 18.18], [4.5, 4.38, 18.48], [6.3, 2.17, 20.55], [4.5, 0.58, 20.84], [6.3, 3.83, 23.44], [4.5, 2.24, 23.74], [6.3, 0.03, 25.81], [4.5, 1.63, 26.1], [6.26, 2.76, 28.83], [4.47, 4.39, 29.14], [6.27, 2.3, 31.21], [4.51, 0.59, 31.84], [6.3, 7.06, 7.56], [4.5, 8.66, 7.87], [6.31, 6.47, 9.9], [4.51, 4.87, 10.2], [6.3, 8.24, 12.92], [4.5, 6.64, 13.22], [6.3, 4.44, 15.29], [4.5, 6.03, 15.59], [6.3, 7.19, 18.18], [4.5, 8.79, 18.48], [6.3, 6.58, 20.55], [4.5, 4.99, 20.84], [6.3, 8.24, 23.44], [4.5, 6.64, 23.74], [6.3, 4.44, 25.81], [4.5, 6.03, 26.1], [6.25, 7.19, 28.85], [4.5, 8.72, 28.98], [6.31, 6.49, 31.26], [4.46, 5.0, 31.49], [6.01, 1.47, 56.3], [1.88, 8.5, 56.44], [2.68, 6.65, 56.26], [3.51, 4.77, 56.1], [5.18, 7.7, 55.54], [2.05, 3.42, 55.49], [6.03, 5.53, 55.62], [0.8, 1.79, 55.19], [1.28, 0.2, 55.05], [4.8, 4.63, 55.08], [5.25, 3.07, 54.94], [7.15, 8.19, 54.58], [4.0, 1.46, 54.33], [0.33, 5.66, 54.16], [2.38, 0.16, 53.82], [3.45, 7.15, 53.44], [4.28, 5.15, 53.59], [7.14, 2.59, 53.34], [6.09, 8.63, 52.78], [1.59, 5.91, 52.46], [2.42, 3.96, 52.37], [3.48, 2.18, 52.03], [5.53, 5.44, 51.92], [1.89, 0.85, 51.5], [6.01, 2.96, 51.56], [0.65, 8.01, 51.11], [1.15, 6.46, 50.99], [4.75, 2.07, 51.01], [5.24, 0.52, 50.9], [7.1, 5.55, 50.46], [3.98, 7.71, 50.46], [0.39, 3.07, 50.12], [2.39, 6.38, 49.94], [3.5, 4.62, 49.61], [4.27, 2.63, 49.55], [7.1, 8.79, 49.26], [6.0, 6.05, 48.72], [1.63, 3.4, 48.43], [2.4, 1.41, 48.38], [3.5, 8.45, 48.04], [5.5, 2.95, 47.86], [1.91, 7.13, 47.52], [6.01, 0.46, 47.52], [0.65, 5.49, 47.09], [1.15, 3.94, 46.97], [4.75, 8.37, 46.99], [5.24, 6.82, 46.88], [7.1, 3.03, 46.44], [3.98, 5.2, 46.44], [0.39, 0.55, 46.09], [2.39, 3.87, 45.91], [3.5, 2.1, 45.59], [4.27, 0.11, 45.53], [7.1, 6.27, 45.24], [6.0, 3.53, 44.7], [1.63, 0.88, 44.41], [2.4, 7.71, 44.36], [3.5, 5.93, 44.02], [5.5, 0.43, 43.84], [1.91, 4.61, 43.5], [6.01, 6.76, 43.5], [0.65, 2.97, 43.06], [1.15, 1.42, 42.95], [4.75, 5.86, 42.97], [5.24, 4.31, 42.86], [7.1, 0.52, 42.42], [3.98, 2.68, 42.41], [0.39, 6.85, 42.07], [2.39, 1.35, 41.89], [3.5, 8.4, 41.57], [4.27, 6.41, 41.51], [7.1, 3.75, 41.22], [6.0, 1.01, 40.68], [1.63, 7.18, 40.39], [2.4, 5.19, 40.33], [3.5, 3.42, 40.0], [5.5, 6.73, 39.81], [1.91, 2.09, 39.48], [6.01, 4.24, 39.48], [0.65, 0.45, 39.04], [1.15, 7.72, 38.93], [4.75, 3.34, 38.95], [5.24, 1.79, 38.84], [7.09, 6.82, 38.39], [4.0, 0.13, 38.43], [0.38, 4.34, 38.06], [2.4, 7.63, 37.88], [3.48, 5.85, 37.58], [4.3, 3.9, 37.47], [7.07, 1.22, 37.21], [5.95, 7.2, 36.61], [1.61, 4.65, 36.37], [2.44, 2.66, 36.34], [3.54, 0.86, 36.04], [5.59, 4.19, 35.77], [1.84, 8.42, 35.57], [6.02, 1.73, 35.47], [0.56, 6.76, 35.04], [1.08, 5.22, 34.92], [4.78, 0.82, 34.99], [5.27, 8.11, 34.7], [7.13, 4.26, 34.29], [3.91, 6.54, 34.41], [0.67, 2.01, 34.13], [2.39, 5.21, 33.92], [3.38, 3.37, 33.66], [4.26, 1.43, 33.54], [0.11, 8.07, 33.27]], "relaxed_positions_A": [[2.7, 2.65, 7.56], [0.9, 4.25, 7.87], [2.7, 2.06, 9.9], [0.9, 0.46, 10.2], [2.7, 3.83, 12.92], [0.9, 2.24, 13.22], [2.7, 0.03, 15.29], [0.9, 1.63, 15.59], [2.7, 2.78, 18.18], [0.9, 4.38, 18.48], [2.7, 2.17, 20.55], [0.9, 0.58, 20.84], [2.7, 3.83, 23.44], [0.9, 2.24, 23.74], [2.7, 0.03, 25.81], [0.9, 1.63, 26.1], [2.69, 2.77, 28.73], [0.9, 4.35, 29.03], [2.68, 2.13, 31.14], [0.81, 0.8, 31.43], [2.7, 7.06, 7.56], [0.9, 8.66, 7.87], [2.7, 6.47, 9.9], [0.9, 4.87, 10.2], [2.7, 8.24, 12.92], [0.9, 6.64, 13.22], [2.7, 4.44, 15.29], [0.9, 6.03, 15.59], [2.7, 7.19, 18.18], [0.9, 8.79, 18.48], [2.7, 6.58, 20.55], [0.9, 4.99, 20.84], [2.7, 8.24, 23.44], [0.9, 6.64, 23.74], [2.7, 4.44, 25.81], [0.9, 6.03, 26.1], [2.73, 7.21, 28.82], [0.86, 8.79, 29.23], [2.71, 6.6, 31.17], [0.96, 4.89, 31.44], [6.3, 2.65, 7.56], [4.5, 4.25, 7.87], [6.31, 2.06, 9.9], [4.51, 0.46, 10.2], [6.3, 3.83, 12.92], [4.5, 2.24, 13.22], [6.3, 0.03, 15.29], [4.5, 1.63, 15.59], [6.3, 2.78, 18.18], [4.5, 4.38, 18.48], [6.3, 2.17, 20.55], [4.5, 0.58, 20.84], [6.3, 3.83, 23.44], [4.5, 2.24, 23.74], [6.3, 0.03, 25.81], [4.5, 1.63, 26.1], [6.27, 2.77, 28.8], [4.48, 4.38, 29.13], [6.27, 2.29, 31.2], [4.5, 0.59, 31.83], [6.3, 7.06, 7.56], [4.5, 8.66, 7.87], [6.31, 6.47, 9.9], [4.51, 4.87, 10.2], [6.3, 8.24, 12.92], [4.5, 6.64, 13.22], [6.3, 4.44, 15.29], [4.5, 6.03, 15.59], [6.3, 7.19, 18.18], [4.5, 8.79, 18.48], [6.3, 6.58, 20.55], [4.5, 4.99, 20.84], [6.3, 8.24, 23.44], [4.5, 6.64, 23.74], [6.3, 4.44, 25.81], [4.5, 6.03, 26.1], [6.26, 7.2, 28.82], [4.51, 8.75, 28.99], [6.33, 6.49, 31.24], [4.48, 5.0, 31.47], [6.01, 1.46, 56.29], [1.88, 8.49, 56.42], [2.67, 6.65, 56.24], [3.51, 4.77, 56.08], [5.17, 7.7, 55.53], [2.04, 3.41, 55.48], [6.02, 5.53, 55.6], [0.8, 1.78, 55.18], [1.28, 0.19, 55.03], [4.79, 4.63, 55.06], [5.24, 3.07, 54.93], [7.14, 8.18, 54.57], [4.0, 1.45, 54.32], [0.32, 5.65, 54.14], [2.38, 0.15, 53.8], [3.44, 7.15, 53.42], [4.27, 5.15, 53.57], [7.13, 2.58, 53.33], [6.08, 8.63, 52.76], [1.59, 5.91, 52.45], [2.42, 3.95, 52.36], [3.48, 2.17, 52.02], [5.53, 5.43, 51.9], [1.89, 0.85, 51.48], [6.01, 2.96, 51.54], [0.64, 8.0, 51.09], [1.14, 6.45, 50.97], [4.74, 2.07, 51.0], [5.24, 0.52, 50.88], [7.09, 5.55, 50.44], [3.97, 7.71, 50.44], [0.38, 3.06, 50.1], [2.39, 6.38, 49.92], [3.5, 4.61, 49.59], [4.26, 2.62, 49.54], [7.1, 8.78, 49.25], [6.0, 6.04, 48.7], [1.62, 3.39, 48.42], [2.39, 1.4, 48.36], [3.49, 8.45, 48.03], [5.49, 2.94, 47.84], [1.9, 7.12, 47.51], [6.0, 0.45, 47.51], [0.64, 5.48, 47.07], [1.14, 3.93, 46.95], [4.74, 8.37, 46.98], [5.24, 6.82, 46.86], [7.09, 3.03, 46.42], [3.97, 5.19, 46.42], [0.38, 0.54, 46.08], [2.39, 3.86, 45.9], [3.5, 2.09, 45.57], [4.26, 0.1, 45.52], [7.1, 6.26, 45.23], [6.0, 3.53, 44.68], [1.62, 0.88, 44.39], [2.39, 7.7, 44.34], [3.49, 5.93, 44.01], [5.49, 0.42, 43.82], [1.9, 4.6, 43.49], [6.0, 6.75, 43.49], [0.64, 2.96, 43.05], [1.14, 1.42, 42.93], [4.74, 5.85, 42.96], [5.24, 4.3, 42.84], [7.09, 0.51, 42.4], [3.97, 2.67, 42.4], [0.38, 6.85, 42.06], [2.39, 1.34, 41.88], [3.5, 8.39, 41.55], [4.26, 6.4, 41.49], [7.1, 3.75, 41.21], [6.0, 1.01, 40.66], [1.62, 7.18, 40.37], [2.39, 5.18, 40.32], [3.49, 3.41, 39.99], [5.49, 6.72, 39.8], [1.9, 2.08, 39.46], [6.0, 4.23, 39.46], [0.64, 0.45, 39.03], [1.14, 7.72, 38.91], [4.74, 3.33, 38.93], [5.24, 1.78, 38.82], [7.09, 6.81, 38.38], [4.0, 0.11, 38.4], [0.37, 4.34, 38.04], [2.39, 7.63, 37.87], [3.49, 5.86, 37.54], [4.3, 3.89, 37.46], [7.08, 1.23, 37.2], [5.96, 7.2, 36.59], [1.61, 4.65, 36.38], [2.42, 2.65, 36.34], [3.54, 0.86, 36.02], [5.56, 4.18, 35.75], [1.83, 8.43, 35.55], [6.02, 1.74, 35.47], [0.56, 6.76, 35.04], [1.08, 5.22, 34.92], [4.78, 0.83, 34.97], [5.27, 8.11, 34.69], [7.13, 4.26, 34.3], [3.9, 6.56, 34.41], [0.64, 2.02, 34.05], [2.39, 5.22, 33.93], [3.4, 3.39, 33.64], [4.27, 1.45, 33.53], [0.12, 8.05, 33.24]], "largest_force_eV_per_A": 0.079}, "notes_on_the_results": {"warnings": ["The calculated cell of Ag₄SiO₄ differs in shape from its measured one by over 5%, so the fit and the strains may not be the real crystal's."]}, "run_times": ["structure search with the learned potential PET-MAD and D3 (188 atoms): 319 s on 16 vCPUs (AMD EPYC).", "r²SCAN+rVV10 potentials and edges of a bulk crystal in our DFT code, 2 runs (8 to 18 atoms): 6 to 8 s each on 16 vCPUs (AMD EPYC, Intel Xeon).", "HSE06 band edges of a bulk crystal in our DFT code, 2 runs (8 to 18 atoms): 6 to 10 s each on 16 vCPUs (AMD EPYC).", "r²SCAN+rVV10 relaxation of a slab in our DFT code, 5 runs (80 to 188 atoms): 95 to 630 s each on 16 vCPUs (Intel Xeon).", "r²SCAN+rVV10 single point of a slab in our DFT code, 2 runs (188 atoms): 351 to 374 s each on 60 vCPUs (Intel Xeon).", "r²SCAN+rVV10 single point of a slab in our DFT code, 3 runs (80 to 108 atoms): 71 to 292 s each on 16 vCPUs (Intel Xeon)."]}